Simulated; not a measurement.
{"title": "Electromigration barriers: the Si vacancy on Pt2Si(001)", "crystal": {"formula": "Pt2Si", "structure": "space group I4/mmm", "space group": "I4/mmm (139)", "r²SCAN conventional cell's edges in Å, and its angles": [3.944, 3.944, 5.959, 90.0, 90.0, 90.0]}, "face": "An ideal cut, bare and relaxed, with no search for a reconstruction or segregation. It has Si outermost. Of this plane's 2 ideal cuts it's the lowest in r²SCAN, at the exact composition. Those cuts are all between whole layers. A face with only part of its top layer wasn't among them, and can be lower.", "method": "Plane-wave PAW DFT, in a periodic slab of 80 atoms, 8.9 Å thick, with its lowest layers held, about 15 Å of vacuum and a dipole correction, at the perfect crystal's lattice at 0 K, with no spin–orbit coupling or zero-point energy. The learned potential PET-MAD proposed the starting structures, and gives none of the values. Structures and vibrations are r²SCAN's, without spin, with 0.25 eV of Gaussian smearing and k-points about 0.20 Å⁻¹ apart. Energies are single points on an interpolated mesh that is twice as fine, extrapolated from 0.15 eV of smearing to none, each with a search for lower electronic and magnetic states at 0.28 Å⁻¹. PBEsol and RPBE take those structures, scaled to their own volumes of the crystal. The smooth cutoff's middle is 570 eV in r²SCAN and 360 eV in the others.", "lab_check": "This method missed its lab check. The main method differed from 11 measured barriers of a metal's own adatom, on faces of Al, Cu, Ir, Rh and W, by 22% on average (9 too high), and gave no value for 1 more. Our limit for passing is 20%. Vacancies, formation energies and compounds' faces are unchecked.", "our_tests": "In r²SCAN, on pure metals, larger slabs moved 47 defects' easiest barriers on average by 5% of their mean size (0.29 eV at most, and 8 by over 10%), their formation energies by 10% (0.22 eV, and 22), and 39 activation energies by 4% (0.28 eV, and 7). Denser k-points moved barriers and activation energies by under 1% on average, and δD's prefactor by up to twofold. Compounds' faces weren't tested so. A search can miss a lower form or route. ", "about": "As this defect travels it carries 1 Si atom the other way. A migration barrier is the highest saddle of the lowest route found on which the defect advances without end, over the lowest form that has the same atoms, which needn't lie on that route. How much it carries depends on its number too, so the activation energy adds its formation energy, with atoms taken from or given to the bulk. That is an effective energy at 300 °C, with the chemical potentials that the bulk's single defects set at the exact composition. δD is its number per area in equilibrium, with its vibrations' entropy, times its diffusion coefficient and an atom's volume, on a terrace with no steps or thermal expansion. Neither δD nor the activation energy is given where it forms for under 0.15 eV in this slab, since a face with so cheap a defect wouldn't stay as it was cut. Rates are from classical harmonic transition-state theory, with the forms in equilibrium with each other, and are poor for barriers under about 0.15 eV. All methods use r²SCAN's vibrations of all the free atoms, in which any mode under 0.5 THz counts as that, but for a saddle's unstable one. Diffusion is that of a walk on the listed hops. A hop with no prefactor of its own takes that of r²SCAN's limiting one, and a form with no vibrations of its own takes the entropy of r²SCAN's lowest. The walk's count of parallel paths can be threefold off. The temperatures stand for a working chip, an accelerated test and the hottest step in making its wiring, at zero pressure. The current's force isn't calculated here. Lengths are in Å, volumes in Å³, charges in e and moments in μB. Bader charges are rough, and are left out where the program found their basins unstable.", "search": {"about": "The potential tried hops of near atoms of either element into an empty site, and of two in a chain where one alone fell back. The defect had to stay within about 5 Å across, with at most three further misplaced atoms or empty sites, and no deeper than 1.6 Å. That width left out its displaced neighbours. A second search, from another seed, went on from the first. It sought no saddle over 7 eV. r²SCAN screened the likely hops by single points, and refined the lowest routes by climbing-image elastic bands.", "on the potential": {"forms": 16, "elastic bands": 39}, "in r²SCAN": {"single points": 10, "relaxations": 2, "elastic bands": 1}}, "supercell": [[7.8876, -7.8876, 0.0], [7.8876, 7.8876, 0.0], [0.0, 0.0, 24.0]], "top layers of the clean face, in r²SCAN": {"Si": {"mean Bader charge": 1.09}, "Pt": {"mean Bader charge": -0.94}}, "forms, with energies over each method's lowest": [{"form": 1, "energy, eV": {"r²SCAN": 0.0, "PBEsol": 0.0, "RPBE": 0.0}, "in r²SCAN": {"parts": [{"part": "Si vacancy", "site's depth under the top": 0.0, "neighbours": {"Pt": "4 at 2.40"}, "neighbours in the perfect cell": {"Pt": "4 at 2.41"}, "neighbours' mean Bader charges": {"Pt": -0.85}}], "structure": {"elements, in order": "Si16Pt16Si15Pt32", "positions": [[1.9719, 1.9719, 6.5], [0.0, 0.0, 9.4796], [5.9157, -1.9719, 6.5], [3.9438, -3.9438, 9.4796], [5.9157, 1.9719, 6.5], [3.9438, 0.0, 9.4796], [5.9157, 5.9157, 6.5], [3.9438, 3.9438, 9.4796], [9.8595, -1.9719, 6.5], [7.8876, -3.9438, 9.4796], [9.8595, 1.9719, 6.5], [7.8876, 0.0, 9.4796], [1.9719, -1.9719, 6.5], [7.8876, 3.9438, 9.4796], [5.9157, -5.9157, 6.5], [11.8314, 0.0, 9.4796], [7.8876, -5.9157, 7.9898], [1.9719, 0.0, 7.9898], [3.9438, -1.9719, 7.9898], [5.9157, -3.9438, 7.9898], [3.9438, 1.9719, 7.9898], [5.9157, 0.0, 7.9898], [11.8314, -1.9719, 7.9898], [5.9157, 3.9438, 7.9898], [7.8876, -1.9719, 7.9898], [9.8595, -3.9438, 7.9898], [7.8876, 1.9719, 7.9898], [9.8595, 0.0, 7.9898], [7.8876, 5.9157, 7.9898], [9.8595, 3.9438, 7.9898], [11.8314, 1.9719, 7.9898], [13.8033, 0.0, 7.9898], [1.9502, 1.95, 12.4876], [5.9215, -1.9663, 12.4878], [3.9439, -3.9439, 15.3432], [5.9214, 1.9662, 12.4878], [3.8375, -0.0001, 15.3033], [5.9377, 5.9375, 12.4876], [3.9439, 3.9438, 15.3432], [9.8539, -1.9662, 12.4878], [7.8877, -4.0502, 15.3032], [9.8539, 1.9663, 12.4878], [7.8876, 0.0001, 15.3599], [1.9501, -1.9501, 12.4876], [7.8877, 4.0504, 15.3033], [5.9376, -5.9376, 12.4876], [11.9378, -0.0001, 15.3032], [1.9724, 0.0, 10.9633], [7.8876, -5.9152, 10.9634], [7.8878, -5.9647, 13.9474], [1.9231, -0.0001, 13.9473], [5.9146, -3.9455, 10.9958], [3.9422, -1.9731, 10.9958], [3.938, -1.9743, 13.9701], [5.9135, -3.9498, 13.9701], [5.9155, 0.0, 10.9961], [3.9422, 1.973, 10.9958], [3.938, 1.9741, 13.9701], [5.9034, -0.0001, 14.0079], [5.9146, 3.9454, 10.9958], [11.8331, -1.9731, 10.9958], [11.8374, -1.9742, 13.97], [5.9135, 3.9497, 13.9701], [9.8607, -3.9454, 10.9958], [7.8876, -1.9721, 10.996], [7.8877, -1.9843, 14.0079], [9.8619, -3.9497, 13.9701], [9.8597, 0.0, 10.996], [7.8876, 1.9721, 10.9961], [7.8876, 1.9844, 14.008], [9.8719, 0.0, 14.0079], [9.8607, 3.9454, 10.9958], [7.8877, 5.9152, 10.9632], [7.8877, 5.9647, 13.9474], [9.8619, 3.9497, 13.9701], [13.8029, 0.0, 10.9634], [11.8331, 1.973, 10.9958], [11.8373, 1.9741, 13.9701], [13.8523, 0.0, 13.9475]]}}}, {"form": 2, "energy, eV": {"r²SCAN": 1.35, "PBEsol": 1.22, "RPBE": 1.15}, "in r²SCAN": {"parts": [{"part": "Si vacancy", "site's depth under the top": 0.0}, {"part": "Si vacancy", "site's depth under the top": 0.0}, {"part": "Si adatom", "height over the top": 0.34, "straight beneath": "Si, 3.2 down", "neighbours": {"Pt": "1 at 2.37, 2 at 2.62, 1 at 2.94", "Si": "2 at 3.01"}}], "the parts' distances from each other": [3.94, 2.57, 2.57]}}], "hops, with energies likewise": [{"hop": 1, "from form": 1, "to form": 2, "moves": ["Si goes 2.5 Å, from Si's site to off the sites"], "saddle, eV": {"r²SCAN": 1.43, "PBEsol": 1.38, "RPBE": 1.27}, "r²SCAN Vineyard prefactor from form 1, THz": 35.0}], "directions": {"in any direction": {"the hops in one period of r²SCAN's route, each in some orientation and sense": [1, 1], "limiting hop": {"r²SCAN": 1, "PBEsol": 1, "RPBE": 1}, "migration barrier, eV": {"r²SCAN": 1.43, "PBEsol": 1.38, "RPBE": 1.27, "spread": "0.16 eV, or 12% of their mean size"}, "rates": {"r²SCAN unstable mode, i THz": 2.4, "r²SCAN Vineyard prefactor from form 1, in the fixed cell, THz": 35.0, "log10 of the passages over one such saddle each way, per second, over the number of defects in the lowest form": {"100 °C": {"r²SCAN": -5.8, "PBEsol": -5.1, "RPBE": -3.5, "spread": 2.3}, "300 °C": {"r²SCAN": 1.0, "PBEsol": 1.4, "RPBE": 2.4, "spread": 1.4}, "400 °C": {"r²SCAN": 2.8, "PBEsol": 3.2, "RPBE": 4.1, "spread": 1.3}}}, "log10 of the defect's own diffusion coefficient at 300 °C, in cm²/s": {"r²SCAN": -13.8, "PBEsol": -13.4, "RPBE": -12.4}, "limiting saddle, in r²SCAN": {"moving atoms": [{"element": "Si", "off the straight line": 0.23, "neighbours": {"Pt": "1 at 2.30, 1 at 2.46, 1 at 3.15", "Si": "1 at 3.15"}, "Bader charge": 0.89}], "structure": {"elements, in order": "Si16Pt16Si15Pt32", "positions": [[1.9719, 1.9719, 6.5], [0.0, 0.0, 9.4796], [5.9157, -1.9719, 6.5], [3.9438, -3.9438, 9.4796], [5.9157, 1.9719, 6.5], [3.9438, 0.0, 9.4796], [5.9157, 5.9157, 6.5], [3.9438, 3.9438, 9.4796], [9.8595, -1.9719, 6.5], [7.8876, -3.9438, 9.4796], [9.8595, 1.9719, 6.5], [7.8876, 0.0, 9.4796], [1.9719, -1.9719, 6.5], [7.8876, 3.9438, 9.4796], [5.9157, -5.9157, 6.5], [11.8314, 0.0, 9.4796], [7.8876, -5.9157, 7.9898], [1.9719, 0.0, 7.9898], [3.9438, -1.9719, 7.9898], [5.9157, -3.9438, 7.9898], [3.9438, 1.9719, 7.9898], [5.9157, 0.0, 7.9898], [11.8314, -1.9719, 7.9898], [5.9157, 3.9438, 7.9898], [7.8876, -1.9719, 7.9898], [9.8595, -3.9438, 7.9898], [7.8876, 1.9719, 7.9898], [9.8595, 0.0, 7.9898], [7.8876, 5.9157, 7.9898], [9.8595, 3.9438, 7.9898], [11.8314, 1.9719, 7.9898], [13.8033, 0.0, 7.9898], [1.9772, 1.9865, 12.4651], [5.9202, -1.9501, 12.4844], [3.9323, -3.9048, 15.3182], [5.9019, 1.9467, 12.4961], [2.4326, -1.1838, 15.8407], [5.9374, 5.9259, 12.4986], [3.9423, 3.8157, 15.2799], [9.8641, -1.9669, 12.4983], [7.8748, -4.0667, 15.2791], [9.8572, 1.953, 12.4878], [7.7971, -0.0158, 15.2929], [1.9672, -1.9369, 12.4747], [7.9007, 4.0239, 15.3045], [5.9277, -5.9392, 12.491], [11.9272, -0.0182, 15.2868], [1.9696, 0.0123, 10.9619], [7.8843, -5.9101, 10.9621], [7.8871, -5.9742, 13.9182], [1.9303, 0.0019, 13.9374], [5.9135, -3.9459, 10.9946], [3.9484, -1.972, 10.9896], [3.9142, -1.9154, 14.0177], [5.8968, -3.9359, 13.9495], [5.9154, 0.003, 10.9693], [3.9499, 1.976, 10.96], [3.9312, 1.9036, 13.9239], [5.8724, -0.0147, 13.9526], [5.9202, 3.9411, 11.0002], [11.8391, -1.9732, 11.0038], [11.8381, -2.0067, 13.9894], [5.9224, 3.9292, 13.9667], [9.8614, -3.9354, 10.9897], [7.8887, -1.9722, 10.9978], [7.8876, -2.0024, 13.99], [9.856, -3.9659, 13.9596], [9.8613, -0.0043, 11.001], [7.8869, 1.9717, 11.0013], [7.8864, 1.9748, 13.99], [9.8621, -0.0124, 14.0204], [9.8605, 3.9452, 10.9923], [7.888, 5.9161, 10.974], [7.8913, 5.9535, 13.974], [9.8576, 3.9405, 13.9403], [13.8048, -0.0009, 10.972], [11.8335, 1.9721, 11.0005], [11.8333, 1.9734, 13.978], [13.8466, -0.012, 13.9495]]}}}}, "for reference, copper's vacancy on (111), calculated alike": {"migration barrier, eV": {"r²SCAN": 0.74, "PBEsol": 0.75, "RPBE": 0.63}, "activation energy, with its formation, eV": {"r²SCAN": 1.61, "PBEsol": 1.68, "RPBE": 1.35}}, "doubts": ["In r²SCAN the Si vacancy on (001) forms for under 0.15 eV, so in equilibrium this face wouldn't stay as it was cut."], "run_times": ["r²SCAN relaxation of the crystal, and its stresses in each functional, in the DFT code (3 atoms): 110 s on 16 vCPUs (AMD EPYC).", "r²SCAN relaxation of the clean face in the DFT code (10 atoms): 16 s on 16 vCPUs (AMD EPYC).", "r²SCAN relaxation, 3 runs (79 to 80 atoms): 12 to 15 s each on one H100.", "r²SCAN single point, with a search for lower electronic states, in the DFT code, 4 runs (79 to 80 atoms): 29 to 36 s each on one H100.", "PBEsol single point, with a search for lower electronic states, in the DFT code, 4 runs (79 to 80 atoms): 14 to 15 s each on one H100.", "RPBE single point, with a search for lower electronic states, in the DFT code, 4 runs (79 to 80 atoms): 15 to 19 s each on one H100.", "r²SCAN vibrations in the DFT code, 2 runs (79 to 80 atoms): 34 to 138 s each on one H100.", "search for forms and paths on a learned potential, 2 runs (79 atoms): 659 to 863 s each on 16 vCPUs (AMD EPYC).", "r²SCAN single points on proposed structures in the DFT code, 3 runs (79 atoms): 15 to 31 s each on one H100.", "r²SCAN climbing-image elastic band in the DFT code (79 atoms): 43 s on one H100.", "r²SCAN vibrations, for some of the atoms, in the DFT code, 3 runs (79 atoms): 309 to 337 s each on one H100."]}